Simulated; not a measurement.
{"formula": "LiIO3", "space_group": "P6_3", "property": "the electronic and static permittivities, Born charges and optical vibrations at Γ", "method": {"name": "the dielectric response, starting from the crystal as relaxed in PBEsol", "program": "our DFT code", "run_in": "PBEsol", "as_run": ["Our DFT code calculated the response to a field and the vibrations at Γ by perturbation theory in PBEsol, for the relaxed crystal."], "by_quantity": ["birefringence: PBEsol, of the electrons alone, at long wavelengths; in size", "refractive index: PBEsol, of the electrons alone, at long wavelengths"], "in_general": "Perturbation theory gives the electronic permittivity and, except in most magnets, the Born charges. Where it can't take the ground state's functional, another stands in. Harmonic vibrations give the ions' part. Against measurements, r²SCAN's electronic permittivity was typically 5% off (HSE06's 2%), at worst 31% high or 66% low, and the top frequency 3%. Across 120 crystals, r²SCAN's static permittivity was typically 4% off below 20, and 21% above. Our DFT code gives the electrons' response and force constants. A repeat uses VASP. Our own scripts take slopes where runs give only forces or Berry phases, impose symmetry and sum rules, find the modes, and apply Gonze and Lee's formulas."}, "notes": ["Our DFT code calculated the response to a field and the vibrations at Γ by perturbation theory in PBEsol, for the relaxed crystal."], "values": {"electronic_permittivity": 4.02, "static_permittivity": 8.9, "refractive_index": 2.005, "birefringence": 0.131, "lowest_optical_vibration_at_Γ_in_cm⁻¹": 107, "highest_vibration_at_Γ_without_the_longitudinal_shift_in_cm⁻¹": 777, "highest_vibration_at_Γ_with_the_longitudinal_shift_in_cm⁻¹": 800}, "structure": {"cell": {"a": 5.414, "c": 5.086}, "sites": [["Li", "2a", 0, 0, 0], ["I", "2b", "1/3", "2/3", 0.0684], ["O", "6c", 0.078, 0.7386, 0.2395]], "relaxed_in": "PBEsol", "starting_structure": "a measured one from the Crystallography Open Database"}, "notes_on_the_results": {"notes": ["Electronic permittivity ε∞, with the ions held: 4.19 in the plane of a and b and 3.67 along c, with a mean of 4.02. Well below the gap and above the vibrations, the mean gives a refractive index of 2.005, and the birefringence is 0.131, with the lower index for a field along c.", "Born charges in e, as means over directions: Li +1.31 (principal values +1.08, +1.43 and +1.43), I +3.82 (principal values +3.39, +4.03 and +4.03), O −1.71 (principal values −2.84, −1.38 and −0.91). For a shift and a field along c they are +1.08, +3.39 and −1.49.", "Static permittivity, with the ions free and the cell held: 9.56 in the plane of a and b and 7.50 along c, with a mean of 8.87. Of the 4.85 that the ions add to the mean, 1.40 comes from the vibration at 345 cm⁻¹ (kinetic energy 92% Li), 1.28 from that at 318 cm⁻¹ (89% O) and 0.99 from that at 340 cm⁻¹ (71% O, 18% Li and 11% I). The lowest vibration that adds 0.1 or more is at 181 cm⁻¹ (92% O), and adds 0.27. The polar vibrations' mean frequency, weighted by what each adds and taken over inverse squares, is 329 cm⁻¹. That leaves out those under 181 cm⁻¹, which together add only 0.10.", "Optical vibrations at Γ, without the longitudinal shift, run from 107 to 777 cm⁻¹, and number 27. The lowest one's kinetic energy is 69% I and 27% O, and the highest one's 93% O. With the field that a long polar wave brings, the highest frequency in any direction is 800 cm⁻¹, and that vibration's kinetic energy is 85% O and 13% I."]}, "run_times": {"this_calculation": ["Our DFT code, PBEsol DFPT Γ-point phonons, permittivity and Born charges with their ground state (10 atoms, 5×5×5 k-mesh, 6×6×6 k-mesh for the field's response in a reduced basis, 10×10×10 k-mesh for the sum of the electric susceptibility): 1.9 min on 16 vCPUs (Intel Xeon)."]}}